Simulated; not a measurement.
{"formula": "Sr3Ca3Pd4", "space_group": "Amm2", "property": "optical response and colour of a metal", "method": {"name": "r²SCAN", "program": "dft", "known_error": "In our tests on 21 metals, its reflectance near 633 nm missed the measured one by 4 percentage points in the median, but by 19 to 28 in copper, TiN and AuAl₂, and in an earlier test by 38 in VN."}, "notes": ["The spectrum is that of independent particles, without local fields or spin–orbit coupling. The free electrons' damping isn't calculated, but taken as 0.1 eV. The transitions between bands are smeared by 0.1 eV, and their lifetimes, which would smooth peaks and dips, are left out.", "A reflectance is a flat surface's at normal incidence, and the colour is that of its mirror reflection in daylight. They and ε are means over polarisations. The film is free-standing and has that mean ε, and the sunlight is AM1.5G. The sphere is far smaller than the wavelength, and a value for a range is a mean over photon energy.", "The lowest plasmon is taken as the first energy at which ε₁ rises through zero with an ε₂ under 2, or under 5 if that zero is sharp. The strongest peak of energy loss can lie far higher."], "structure": {"cell": {"a": 4.276, "b": 11.335, "c": 11.378}, "sites": [["Sr", "2a", 0, 0, 0], ["Sr", "4e", 0.5, 0.2475, 0.4066], ["Ca", "2a", 0, 0, 0.3172], ["Ca", "4d", 0, 0.1565, 0.6567], ["Pd", "2b", 0.5, 0, 0.5306], ["Pd", "2b", 0.5, 0, 0.7747], ["Pd", "4e", 0.5, 0.126, 0.1634]], "relaxed_in": "r²SCAN", "starting_structure": "a calculated one from the Alexandria database"}, "values": {"unscreened_plasma_energy_of_free_electrons_eV": 2.15, "least_unscreened_plasma_energy_over_polarisations_eV": 1.83, "polarisation_of_plasmon_and_onset": "along a", "lowest_plasmon_eV": 7.08, "interband_onset_eV": null, "reflectance_percent": {"450 nm": 46, "550 nm": 50, "633 nm": 57, "650 nm": 58}, "permittivity_at_633_nm": {"ε1": -5.8, "ε2": 11}, "interband_ε2": {"0.5 eV": 60, "0.75 eV": 33, "1 eV": 33, "1.25 eV": 35, "1.5 eV": 21, "2 eV": 11, "3 eV": 6.6, "5 eV": 3.3}, "plasmonic_quality_−ε1/ε2_at_633_nm": 0.52, "colour_CIELAB": {"L*": 77, "a*": 1, "b*": 5, "C*": 5}, "sunlight_absorbed_by_an_opaque_piece_percent": 42, "daylight_through_a_10_nm_film_percent": 40, "width_of_hyperbolic_range_eV": 0.0, "absorption_of_a_small_sphere_in_water_um2_per_um3": {"400 to 700 nm": 31, "700 to 1350 nm": 5.9}, "mean_interband_ε2_from_800_to_2500_nm": 35}, "ground_state": {"method": "r²SCAN", "program": "dft", "energy_above_hull_meV_per_atom": 64, "magnetic_order": "none"}, "notes_on_the_results": {"notes": ["The free electrons' plasma energy is 2.15 eV (2.6 along a, 2.0 along b and 1.8 along c). The plasmon is given for light polarised along a, where the crystal conducts best. That polarisation's ε₁ first rises through zero at 0.24 eV, but with an ε₂ of 110 that is too damped to count as a plasmon. The lowest zero that is sharp, or has little loss, is the plasmon at 7.08 eV. By axis, the lowest plasmons are: 7.08 eV (a zero at 0.24 eV is too damped) along a, none under 8 eV (a zero at 0.23 eV is too damped) along b and none under 8 eV (a zero at 0.21 eV is too damped) along c.", "Up to 8 eV, the mean ε₂ of the transitions between bands has local peaks of 63 at 0.4 eV and 6.7 at 4.2 eV. For light polarised along a, the ε₂ of the transitions between bands is already over 1 at 0.3 eV, the lowest energy that is looked at, so no onset is given. A clear window, in which it stays under 1 just above the plasmon, is looked for only where the plasmon lies under 5 eV.", "At 633 nm, by axis, ε is −3.4 + 8.4i along a, −7.2 + 12i along b and −6.7 + 13i along c. Depending on the polarisation, it reflects 50% along a, 60% along b and 59% along c, a contrast of 11 points by the unrounded values.", "The absorption of a small sphere of it in water has no strong, clear peak between 0.5 and 5 eV, but rises to 138 μm² per μm³ by 5 eV. The sphere's plasmon needs ε₁ near −3.5 and a small ε₂.", "From 0.46 eV to 1.22 eV, ε₁ is negative for one polarisation and positive for another, and that is the widest of several such stretches. But to count as hyperbolic it has to be larger in size than ε₂ in both, and no such range is 0.05 eV wide. Within that stretch it comes nearest at 0.84 eV, where ε is −23 + 33i along a, 19 + 28i along b and 20 + 27i along c."]}, "run_times": {"this_property": ["r²SCAN single point with independent-particle optics (10 atoms, 216 k-points, 193 bands, k·p interpolation between the k-points): 2.1 min on 4 vCPUs (AMD EPYC)."]}}